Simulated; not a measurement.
{"material": "amorphous Co₈₂Hf₁₈", "nominal_atomic_percent": {"Co": 82.0, "Hf": 18.0}, "how_its_cells_were_made": "The learned potential PET-OMat-S 1.0 cooled 4 melts of about 100 atoms (starting temperature 1900 K) at 15 K/ps, with its pressure corrected to DFT's, to 45% of their starting temperature, and then to 300 K in a few ps. VASP, in r²SCAN at one k-point, with collinear spin from a ferromagnetic start, then relaxed each glass's atoms and volume at 0 K. So fast a quench leaves more disorder than a real glass has, and the composition may really crystallise or unmix.", "cell": "Number 4 of 4. One cell's values scatter about the glass's.", "atoms_in_the_cell": {"Co": 82, "Hf": 18}, "structure": {"method": "A learned potential's quench, relaxed in r²SCAN by VASP.", "cubic_cell_side_angstrom": 10.798, "positions_angstrom": {"Co": [[6.5, 8.49, 0.92], [8.62, 7.13, 2.71], [5.51, 7.1, 7.12], [8.81, 0.46, 3.44], [9.84, 1.04, 5.59], [10.57, 9.65, 8.93], [2.89, 3.92, 5.77], [3.01, 6.92, 2.18], [2.43, 1.85, 2.25], [0.44, 7.51, 1.39], [3.65, 8.51, 6.57], [8.45, 6.42, 9.18], [0.84, 3.84, 9.29], [3.51, 4.52, 10.0], [3.97, 9.66, 4.51], [2.56, 8.27, 0.27], [9.51, 8.03, 7.71], [6.2, 3.73, 2.95], [4.15, 0.47, 2.94], [1.9, 9.67, 5.55], [9.82, 9.22, 2.42], [5.7, 4.44, 0.7], [6.32, 7.7, 9.49], [6.23, 0.96, 7.44], [6.48, 1.3, 3.16], [4.81, 7.51, 4.67], [10.08, 5.02, 3.81], [4.7, 2.53, 6.56], [8.01, 1.96, 9.09], [5.95, 9.43, 5.97], [8.51, 4.28, 5.95], [7.29, 6.3, 0.41], [4.22, 0.55, 9.37], [3.5, 4.39, 1.71], [10.33, 5.7, 7.77], [7.1, 7.25, 5.18], [9.94, 2.73, 10.52], [0.69, 9.61, 0.24], [2.51, 7.6, 4.38], [0.07, 10.13, 6.7], [5.9, 5.47, 9.23], [9.55, 6.43, 5.61], [7.52, 0.42, 5.39], [0.15, 10.41, 4.19], [5.2, 0.81, 5.04], [1.88, 5.17, 7.78], [7.78, 5.3, 4.1], [0.17, 7.48, 3.75], [7.62, 6.0, 7.16], [8.11, 4.73, 1.9], [4.32, 4.61, 7.76], [4.87, 2.26, 1.52], [4.37, 8.84, 2.04], [6.76, 3.73, 7.55], [4.57, 9.13, 10.42], [9.2, 3.89, 8.4], [3.43, 5.35, 3.89], [9.33, 0.31, 10.36], [4.6, 6.66, 0.36], [8.6, 10.55, 7.63], [7.72, 4.19, 10.1], [1.99, 5.96, 0.17], [5.56, 0.05, 1.11], [7.33, 8.58, 7.62], [5.06, 9.34, 8.18], [1.74, 3.6, 3.63], [10.2, 3.53, 2.07], [1.26, 5.65, 4.98], [1.16, 5.49, 2.4], [0.0, 2.13, 3.85], [3.15, 2.34, 10.77], [6.69, 2.68, 5.19], [8.54, 2.87, 3.8], [1.3, 1.08, 10.19], [8.01, 10.45, 1.37], [3.09, 10.78, 0.68], [3.93, 0.1, 6.83], [0.63, 7.39, 9.54], [4.24, 2.84, 3.91], [1.35, 3.56, 0.82], [8.37, 2.16, 6.8], [3.33, 6.22, 6.2]], "Hf": [[9.05, 8.97, 5.23], [6.55, 9.42, 3.41], [10.75, 0.94, 1.6], [5.82, 6.4, 2.61], [5.53, 4.96, 5.46], [6.88, 10.48, 9.71], [1.91, 9.51, 2.7], [10.53, 1.48, 8.23], [2.25, 9.9, 8.64], [3.49, 7.01, 8.85], [5.53, 2.69, 9.52], [0.2, 3.63, 6.12], [1.04, 7.59, 6.74], [2.3, 1.31, 5.07], [9.03, 8.37, 10.74], [10.07, 5.38, 0.12], [7.73, 2.23, 1.08], [2.67, 2.46, 8.12]]}}, "density": {"method": "The volume that VASP's r²SCAN gave after the learned potential's quench.", "known_error": "Against 31 measured amorphous metals it was 3% high on average, and its root-mean-square error in a change was 9%.", "g_per_cm3": 10.6}}